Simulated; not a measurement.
{"formula": "Ba2AgCuSe2F2", "space_group": "P-4m2", "property": "quasiparticle band gap", "method": {"name": "G₀W₀ from r²SCAN with the DFT code's correction for the incomplete basis, without phonons or spin–orbit coupling, but for the values that name the coupling", "program": "The DFT code, with the basis correction from", "known_error": "In our tests on 40 compounds of Cu, G₀W₀ from r²SCAN with the basis correction and the self-energy's diagonal alone missed 26 measured band gaps by 0.3 eV on average (by 14% in the median) and by 0.8 at worst, and was too wide in 6 and too narrow in 20. It lay from 0.19 eV below to 0.78 eV above the 14 measured optical gaps, which excitons can lower, and differed from them by 7% in the median. Spin–orbit coupling was included in those tests."}, "notes": ["For the gap with spin–orbit coupling, each band edge is moved as the coupling moves it in r²SCAN.", "Excitons absorb light below this gap: by some tens of meV in a covalent semiconductor, by up to several tenths of an eV in an oxide, and by 1 to 4 eV where molecular ions or separate groups, such as NO₂⁻ or VO₄³⁻, hold them."], "caution": "Some of these results are doubtful; see the notes after them.", "structure": {"cell": {"a": 4.302, "c": 9.312}, "sites": [["Ag", "1a", 0, 0, 0], ["Ba", "2g", 0, 0.5, 0.3354], ["Cu", "1b", 0.5, 0.5, 0], ["Se", "2g", 0, 0.5, 0.8316], ["F", "1c", 0.5, 0.5, 0.5], ["F", "1d", 0, 0, 0.5]], "relaxed_in": "r²SCAN", "starting_structure": "a calculated one from the Open Quantum Materials Database"}, "values": {"band_gap_eV": 2.8, "gap_type": "direct, or nearly so", "valence_top_at": "Γ", "conduction_bottom_at": "Γ", "least_direct_gap_eV": 2.8, "numerical_error_eV": 0.25, "quasiparticle_weight_at_valence_top": 0.74, "quasiparticle_weight_at_conduction_bottom": 0.81, "gap_between_the_same_states_in_r²SCAN_eV": 1.73, "gap_between_the_same_states_with_bare_exchange_eV": 10.0, "band_gap_with_spin_orbit_eV": 2.75, "least_direct_gap_with_spin_orbit_eV": 2.75}, "ground_state": {"method": "r²SCAN", "program": "dft", "energy_above_hull_meV_per_atom": 27, "band_gap_eV": 1.73, "magnetic_order": "none"}, "notes_on_the_results": {"notes": ["Other k-points, in another valley or along a flat band, lie so near an edge in energy that whether the gap is direct is too close to tell. Taken at face value, the valence band is about as high at Z as at Γ.", "On 36 k-points, with the screening and the empty bands cut off at 100 eV, G₀W₀'s gap is an unconverged 2.34 eV between the final edge states. Extrapolating the mesh, from 16 and 36 points, changes that by +0.02 eV. The DFT code's own correction for the incomplete basis, taken from two further runs on that finer mesh, one without it and one with it and with the program's own choice of bands and screening cutoff, changes it by +0.44 eV. The numerical error is about ±0.25 eV, mostly from the basis. The basis's share of that error isn't measured for this crystal, but is taken as 40% of the correction, and at least 0.25 eV.", "The compact d levels of Ag and Cu converge very slowly with the basis in GW, so where they form a band edge, the gap rests on the DFT code's correction for that basis, and may be off by a few tenths of an eV.", "As is usual, this G₀W₀ takes only the self-energy's diagonal, and linearises the quasiparticle equation. The weights Z are from the runs without the basis correction.", "The DFT code gives the quasiparticle levels and their correction for the basis, and our own scripts extrapolate them in k-points and interpolate them onto a denser mesh of k-points."]}, "run_times": {"this_property": ["G₀W₀@r²SCAN quasiparticle energies with their ground state, 2 runs (8 atoms, 443 bands, 100 eV screening cutoff): 24 s (16 k-points) and 56 s (36 k-points) on 4 vCPUs (Intel Xeon).", "r²SCAN single point with band energies (8 atoms, 64 k-points, bands at 10 k-points): 21 s on 4 vCPUs (Intel Xeon).", "G₀W₀@r²SCAN quasiparticle energies without the basis correction, with their ground state (8 atoms, 36 k-points, 443 bands, 100 eV screening cutoff): 34 s on 4 vCPUs (Intel Xeon).", "G₀W₀@r²SCAN quasiparticle energies with the basis correction, with their ground state (8 atoms, 36 k-points, 287 bands, 100 eV screening cutoff): 35 s on 4 vCPUs (Intel Xeon).", "r²SCAN+SOC single point with band energies (8 atoms, 64 k-points, with a search for the band edges over many further k-points): 13 s on 16 vCPUs (Intel Xeon).", "Together these used 15 vCPU-minutes."]}}